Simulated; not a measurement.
{"title": "The resistivity that dilute N adds to Al2Sc", "method": "Plane-wave PAW DFT in our DFT code, at 570 eV with a Fermi–Dirac smearing of 0.1 eV. In a small cell of 96 sites, r²SCAN relaxed each defect from one or more shaken starts with no symmetry, and the lowest end was searched for lower electronic and magnetic states in each functional but LAK, which is run without spin, and only where r²SCAN finds no moment. A moment that gains under 0.01 eV is dropped. That form, and up to two within 0.2 eV of it, were then relaxed with their symmetry held in a large cell of 192 sites at the crystal's own lattice, which chose between them. The resistivity is that of a lone defect in the infinite metal, to all orders in the large cell's self-consistent potential (on 3×3×3 k-points), and is averaged over its equivalent sites and orientations. One at.% is one defect for each 100 of the crystal's atoms. At the Sc site, a separate search in that small cell began with the guest in holes beside the empty site, or in the place of an unlike neighbour that had moved onto it. A few of its lowest new ends were further starts, and were ranked in the large cell too. One is taken if it's lower by about 0.02 eV or more. At the Sc site, a lower form of another sort, with the guest well off that site or a host atom off its own, is given separately, as a pair. Its gain is from the final runs, while the energies of the next lowest ends are the relaxations', so the two can differ. PBEsol, RPBE and LAK take the same structure, scaled to their own volume of the crystal. It's the cold, dilute limit, with no phonons, clusters or Kondo effect, and with no spin–orbit coupling unless that is named.", "our tests": "In our r²SCAN tests on about ten symmetric defects in six good metals, a denser mesh or a smearing of 0.04 eV changed the resistivity by at most 2%, and a cell of half the size by at most 4% (or 5% for one very weak scatterer). On 28 impurities' places, about twice as many fresh starts of the same kinds found nothing lower by more than about 0.01 eV, but other kinds of start often did. The functionals' spread is no bound on the error. Every guest between the sites also had a separate search, which began with it in a host atom's place. That found a lower form for about one in twelve, all in compounds, and their records give that form or tell of it. About half of all the guests between the sites also had a wider search in VASP, which led to a form lower than ours for about 4% of them, so some of the rest probably have one too. Where H, B, C, N, O, F, P, S, Cl or Ar stands for a host atom, it was also searched from farther off that site. That found a lower form or pair at about one site in five, as their records say. Other guests had that search only in a few roomy hosts. About 600 of the searched sites also had a wider search in VASP, which led to a still lower form or pair at about 4% of them, so some of the rest probably have one too.", "lab check": "This method passed its lab check on elemental metals. The main method differed from the measured residual resistivities of 67 solutes and vacancies, in 12 elemental metals, by 30% on average, where our limit for passing is 35%. The 6 vacancies were off by a factor of 1.6 on average (5 too high), and the 12 solutes in cobalt by a factor of 1.6 on average (11 too low). The worst was a magnetic solute, too low by a factor of 4.9 in r²SCAN, but within a quarter in three other functionals. The main method differed from 6 less certain values, among them Ru's only two, by a factor of 2.3 on average. We found no measurement for Rh, Ir or a compound.", "host": {"formula": "Al2Sc", "structure": "C15", "space group": "Fd-3m (227)", "a, b and c in r²SCAN, Å": [7.557, 7.557, 7.557]}, "defects": [{"defect": "N between the sites", "the added resistivity in the dilute limit, in µΩ·cm per at.%, as a mean over directions": {"r²SCAN": 24.7, "PBEsol": 24.7, "RPBE": 24.8, "LAK": 24.7}, "the methods' range, as % of their mean": 0, "that resistivity from the small cell, in r²SCAN": {"relaxed": 24.6}, "the relaxed defect, in r²SCAN": {"nearest atoms' distances from it, Å (and those of their sites in the perfect crystal)": ["2 Al at 1.88 (1.69)", "1 Sc at 2.01 (1.79)"], "largest move of a host atom, Å": 0.29, "swelling of the crystal at a fixed number of sites, Å³, from the stress": 8.1}, "search": {"starts": 7, "of which ended in this form": 3, "next lowest ends, in r²SCAN": [{"eV higher, in the small cell": 0.54, "nearest atoms": {"Al": 3, "Sc": 1}, "shortest distance, Å": 1.91}]}}, {"defect": "N beside a vacancy on the Sc site", "the added resistivity in the dilute limit, in µΩ·cm per at.%, as a mean over directions": {"r²SCAN": 44.8, "PBEsol": 46.1, "RPBE": 45.4, "LAK": 44.2}, "the methods' range, as % of their mean": 4, "that resistivity from the small cell, in r²SCAN": {"relaxed": 44.3, "with the host's atoms left on their sites": 36.0}, "the relaxed defect, in r²SCAN": {"nearest atoms' distances from it, Å (and those of their sites in the perfect crystal)": ["2 Al at 1.89 (1.71)", "2 Sc at 2.12 (2.67)"], "largest move of a host atom, Å": 0.61, "distance from the site's middle, Å": 1.77, "swelling of the crystal at a fixed number of sites, Å³, from the stress": 6.5}, "search": {"starts": 8, "of which ended in this form": 2, "next lowest ends, in r²SCAN": [{"eV higher, in the large cell": 0.05, "nearest atoms": {"Al": 3, "Sc": 2}, "shortest distance, Å": 1.89}, {"eV higher, in the small cell": 0.49, "nearest atoms": {"Al": 3, "Sc": 1}, "shortest distance, Å": 1.91}, {"eV higher, in the small cell": 0.83, "nearest atoms": {"Al": 3, "Sc": 1}, "shortest distance, Å": 1.88}]}, "doubts": ["Some of these results are doubtful; see the notes after them."], "notes_on_the_results": {"doubts": ["In r²SCAN it's only metastable, since the same atoms are 0.29 eV lower as a pair: N in a hole 3.2 Å from a vacancy on the Sc site."]}}, {"defect": "N bound to a vacancy on the Al site", "the added resistivity in the dilute limit, in µΩ·cm per at.%, as a mean over directions": {"r²SCAN": 38.8, "PBEsol": 39.2, "RPBE": 39.0, "LAK": 39.0}, "the methods' range, as % of their mean": 1, "that resistivity from the small cell, in r²SCAN": {"relaxed": 38.5, "with the host's atoms left on their sites": 37.8}, "the relaxed defect, in r²SCAN": {"nearest atoms' distances from it, Å (and those of their sites in the perfect crystal)": ["1 Al at 1.85 (1.63)", "1 Al at 1.91 (1.83)", "1 Sc at 2.00 (1.80)", "1 Sc at 2.19 (2.40)"], "largest move of a host atom, Å": 0.23, "distance from the site's middle, Å": 2.88, "swelling of the crystal at a fixed number of sites, Å³, from the stress": 3.1}, "search": {"starts": 9, "of which ended in this form": 2, "next lowest ends, in r²SCAN": [{"eV higher, in the small cell": 0.22, "nearest atoms": {"Al": 2, "Sc": 2}, "shortest distance, Å": 1.99}, {"eV higher, in the small cell": 0.22, "nearest atoms": {"Al": 2, "Sc": 2}, "shortest distance, Å": 1.86}, {"eV higher, in the small cell": 1.75, "nearest atoms": {"Al": 1, "Sc": 3}, "shortest distance, Å": 1.88}]}}], "lower pairs": [{"defect": "N in a hole 3.2 Å from a vacancy on the Sc site", "the added resistivity in the dilute limit, in µΩ·cm per at.%, as a mean over directions": {"r²SCAN": 45.6, "PBEsol": 46.4, "RPBE": 46.0, "LAK": 45.4}, "the methods' range, as % of their mean": 2, "its energy less that of N beside a vacancy on the Sc site, which has the same atoms, eV": {"r²SCAN": -0.29, "PBEsol": -0.24, "RPBE": -0.22}, "that resistivity from the small cell, in r²SCAN": {"relaxed": 45.4, "with the host's atoms left on their sites": 44.5}, "the relaxed defect, in r²SCAN": {"nearest atoms' distances from it, Å (and those of their sites in the perfect crystal)": ["2 Al at 1.87 (1.74)", "1 Sc at 1.99 (1.91)", "1 Sc at 2.07 (2.16)"], "largest move of a host atom, Å": 0.14, "distance from the site's middle, Å": 3.19, "swelling of the crystal at a fixed number of sites, Å³, from the stress": 9.1}, "search": {"starts": 9, "of which ended in this form": 1, "next lowest ends, in r²SCAN": [{"eV higher, in the large cell": 0.28, "nearest atoms": {"Al": 2, "Sc": 2}, "shortest distance, Å": 1.89}]}}], "where it sits": {"about": "Each place's energy over the lowest one's, in eV, with any host atom that it replaces returned to the crystal. Vibrations are left out, and this doesn't say how much dissolves. The energies depend on the host's chemical potentials, and are given at the two outer bounds, where one of its own point defects costs nothing. A compound that forms a second phase first can stop an eV or more short of either. A functional is left out if those defects lack it, or if in it they would form by themselves. A place that is lowest at both bounds is lowest at any composition, and otherwise these don't settle it.", "at the bound that is rich in Al": {"between the sites": {"r²SCAN": 0.0, "PBEsol": 0.0, "RPBE": 0.0}, "beside a vacancy on the Sc site": {"r²SCAN": 1.16, "PBEsol": 1.37, "RPBE": 1.04}, "bound to a vacancy on the Al site": {"r²SCAN": 1.72, "PBEsol": 1.65, "RPBE": 1.5}, "in a hole 3.2 Å from a vacancy on the Sc site": {"r²SCAN": 0.87, "PBEsol": 1.13, "RPBE": 0.82}}, "at the bound that is rich in Sc": {"between the sites": {"r²SCAN": 0.0, "PBEsol": 0.0, "RPBE": 0.0}, "beside a vacancy on the Sc site": {"r²SCAN": 3.28, "PBEsol": 3.28, "RPBE": 2.89}, "bound to a vacancy on the Al site": {"r²SCAN": 0.66, "PBEsol": 0.69, "RPBE": 0.57}, "in a hole 3.2 Å from a vacancy on the Sc site": {"r²SCAN": 2.99, "PBEsol": 3.04, "RPBE": 2.67}}, "halfway between those": {"between the sites": {"r²SCAN": 0.0, "PBEsol": 0.0, "RPBE": 0.0}, "beside a vacancy on the Sc site": {"r²SCAN": 2.22, "PBEsol": 2.33, "RPBE": 1.96}, "bound to a vacancy on the Al site": {"r²SCAN": 1.19, "PBEsol": 1.17, "RPBE": 1.04}, "in a hole 3.2 Å from a vacancy on the Sc site": {"r²SCAN": 1.93, "PBEsol": 2.09, "RPBE": 1.74}}}, "series": ["The resistivity of N between the sites in conductors for wiring", "The resistivity of foreign atoms between the sites of Al2Sc", "The resistivity of N in place of an atom in conductors for wiring", "The resistivity of foreign atoms on the Sc site of Al2Sc", "The resistivity of foreign atoms on the Al site of Al2Sc", "The resistivity of N paired with a vacancy or a displaced atom in conductors for wiring"], "structures, in r²SCAN": {"crystal": {"primitive vectors, Å": [[0.0, 3.7787, 3.7787], [3.7787, 0.0, 3.7787], [3.7787, 3.7787, 0.0]], "atoms, Å": ["Sc 3.7787 3.7787 3.7787", "Sc 5.668 5.668 5.668", "Al 0.9447 0.9447 0.9447", "Al 0.9447 2.834 2.834", "Al 2.834 0.9447 2.834", "Al 2.834 2.834 0.9447"], "supercell, in primitive vectors": [[-2, 2, -2], [2, -2, -2], [-2, -2, 2]]}, "N between the sites": {"place in the crystal, Å": [3.779, 3.779, 1.985], "nearest atoms, from there": ["N 0 0 0", "Al 1.037 1.037 -1.174", "Al -1.037 -1.037 -1.174", "Sc 0 0 2.009", "Sc 1.688 -1.688 -0.069", "Sc -1.688 1.688 -0.069", "Al 1.033 2.913 0.868", "Al 2.913 1.033 0.868", "Al -2.913 -1.033 0.868", "Al -1.033 -2.913 0.868", "Al -0.941 0.941 -3.002", "Al 0.941 -0.941 -3.002", "Al -2.83 0.925 2.749", "Al -0.925 2.83 2.749", "Al 0.925 -2.83 2.749", "Al 2.83 -0.925 2.749", "Al 2.876 2.876 -1.027", "Al -2.876 -2.876 -1.027", "Sc 0.009 3.774 -1.981", "Sc -0.009 -3.774 -1.981", "Sc -3.774 -0.009 -1.981", "Sc 3.774 0.009 -1.981", "Sc -1.916 -1.916 3.694", "Sc 1.916 1.916 3.694", "Sc -1.898 -1.898 -3.904", "Sc 1.898 1.898 -3.904"]}, "N beside a vacancy on the Sc site": {"place in the crystal, Å": [3.779, 3.779, 3.779], "nearest atoms, from there": ["N 0 1.767 0", "Sc -1.494 1.656 -1.494", "Sc 1.494 1.656 1.494", "Al 0.961 -2.866 0.961", "Al -0.961 -2.866 -0.961", "Sc 1.838 -1.822 -1.838", "Sc -1.838 -1.822 1.838", "Al 0.938 -0.992 2.876", "Al 2.876 -0.992 0.938", "Al -2.876 -0.992 -0.938", "Al -0.938 -0.992 -2.876", "Al -2.955 0.939 1.061", "Al -1.061 0.939 2.955", "Al 1.061 0.939 -2.955", "Al 2.955 0.939 -1.061", "Al -1.05 2.944 1.05", "Al 1.05 2.944 -1.05", "Al 4.703 0.945 0.934", "Al -0.934 0.945 -4.703", "Al 0.934 0.945 4.703", "Al -4.703 0.945 -0.934", "Al -0.948 -4.714 0.948", "Al 0.948 -4.714 -0.948", "Al 2.841 -2.847 2.841", "Al -2.841 -2.847 -2.841"]}, "N bound to a vacancy on the Al site": {"place in the crystal, Å": [0.945, 0.945, 0.945], "nearest atoms, from there": ["Al 1.776 -0.065 1.786", "Al 1.806 1.812 -0.064", "Al 0.115 -1.781 -1.838", "Al -1.752 0.057 -1.897", "Al -0.03 1.871 1.821", "Al -1.762 -2.037 -0.119", "N -2.547 -0.83 1.046", "Sc -1.112 -0.941 2.693", "Sc 2.901 -0.97 -0.974", "Sc -0.951 2.906 -0.983", "Sc 0.981 0.973 -2.912", "Sc 0.998 -2.938 0.959", "Sc -2.898 1.142 0.989", "Al 1.871 -1.907 3.751", "Al -3.752 1.903 -1.877", "Al 3.769 -1.9 1.877", "Al 3.777 1.881 -1.903", "Al 1.891 3.773 -1.908", "Al -1.878 1.906 -3.791", "Al 1.916 -3.78 -1.896", "Al -1.916 1.908 3.778", "Al 1.917 -1.888 -3.791", "Al -1.89 3.826 1.895", "Al -1.888 -3.869 1.889", "Al -3.816 -1.948 1.939", "Sc -4.565 -0.919 -0.823", "Sc 0.909 0.928 4.678"]}, "N in a hole 3.2 Å from a vacancy on the Sc site": {"place of the site that lost its atom, Å": [3.779, 3.779, 3.779], "nearest atoms, from there": ["Sc 1.825 -1.825 -1.825", "Al 2.865 0.967 -0.965", "Al -0.967 -2.865 -0.965", "Al 0.967 -2.867 0.969", "Al 2.867 -0.967 0.969", "Sc -1.829 -1.841 1.833", "Sc 1.841 1.829 1.833", "Al -0.954 0.954 2.884", "Al 0.976 0.963 -2.873", "Al -0.963 -0.976 -2.873", "N -2.254 2.254 -0.05", "Al 0.972 -0.972 2.878", "Al -2.906 0.885 1.042", "Al -0.885 2.906 1.042", "Al 1.018 2.913 -0.974", "Al -2.913 -1.018 -0.974", "Sc -1.83 1.83 -1.943", "Al 0.948 -4.711 -0.946", "Al 4.711 -0.948 -0.946", "Al 4.715 0.944 0.945", "Al -0.944 -4.715 0.945", "Al 0.949 -0.949 -4.722", "Al 0.942 0.944 4.727", "Al -0.944 -0.942 4.727", "Al -2.832 2.832 2.943", "Al -4.815 0.844 -0.984", "Al -0.844 4.815 -0.984", "Sc -3.714 3.714 -0.008"]}}, "run_times": ["r²SCAN relaxation of the perfect crystal in our DFT code (6 atoms): 9 s on 8 vCPUs (AMD EPYC).", "r²SCAN relaxations from several starts, without symmetry, in our DFT code, 4 runs (96 to 97 atoms): 722 to 4,164 s each on 16 vCPUs (AMD EPYC, AMD EPYC 9R45, Intel Xeon).", "r²SCAN search for lower electronic states in our DFT code, 4 runs (96 to 97 atoms): 632 to 1,688 s each on 16 vCPUs (Intel Xeon, Intel Xeon 6975P-C).", "PBEsol stresses of the perfect crystal, for its volume, in our DFT code (6 atoms): 17 s on 8 vCPUs (AMD EPYC).", "PBEsol search for lower electronic states in our DFT code, 4 runs (96 to 97 atoms): 168 to 552 s each on 16 vCPUs (AMD EPYC, Intel Xeon, Intel Xeon 6975P-C).", "RPBE stresses of the perfect crystal, for its volume, in our DFT code (6 atoms): 19 s on 8 vCPUs (AMD EPYC).", "RPBE search for lower electronic states in our DFT code, 4 runs (96 to 97 atoms): 236 to 646 s each on 16 vCPUs (AMD EPYC, Intel Xeon, Intel Xeon 6975P-C).", "r²SCAN relaxation in our DFT code, 4 runs (192 to 193 atoms): 236 to 648 s each on 16 vCPUs (AMD EPYC, AMD EPYC 9755, Intel Xeon, Intel Xeon 6975P-C).", "r²SCAN residual resistivity in our DFT code, 11 runs (96 to 193 atoms): 90 to 1,310 s each on 16 vCPUs (AMD EPYC, Intel Xeon).", "PBEsol residual resistivity in our DFT code, 4 runs (192 to 193 atoms): 246 to 536 s each on 16 vCPUs (AMD EPYC, AMD EPYC 9755, Intel Xeon).", "RPBE residual resistivity in our DFT code, 4 runs (192 to 193 atoms): 198 to 1,067 s each on 16 vCPUs (AMD EPYC, Intel Xeon).", "LAK stresses of the perfect crystal, for its volume, in our DFT code (6 atoms): 20 s on 8 vCPUs (AMD EPYC).", "LAK residual resistivity in our DFT code, 2 runs (192 to 193 atoms): 528 to 779 s each on 16 vCPUs (AMD EPYC 9755, Intel Xeon).", "r²SCAN single point on the perfect supercell in our DFT code, 2 runs (96 to 192 atoms): 17 to 24 s each on 16 vCPUs (AMD EPYC).", "PBEsol single point on the perfect supercell in our DFT code (192 atoms): 25 s on 16 vCPUs (Intel Xeon).", "RPBE single point on the perfect supercell in our DFT code (192 atoms): 22 s on 16 vCPUs (AMD EPYC).", "r²SCAN stresses of the perfect crystal, for its volume, in our DFT code (6 atoms): 17 s on 8 vCPUs (AMD EPYC).", "r²SCAN relaxation in our DFT code, in which at least one calculation stopped for want of memory: 803 s on 16 vCPUs (Intel Xeon 6975P-C).", "r²SCAN relaxation in our DFT code (192 atoms): 22 s on one H100.", "LAK residual resistivity in our DFT code, in which at least one calculation stopped for want of memory, 2 runs: 261 to 1,202 s each on 16 vCPUs (AMD EPYC, Intel Xeon).", "LAK residual resistivity in our DFT code, 2 runs (192 atoms): 29 to 31 s each on one H100."]}